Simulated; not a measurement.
{"material": "amorphous Y₀.₈Si₀.₂O₁.₆ on monolayer WS₂", "family": "amorphous insulators on monolayer channels", "design": {"channel": "WS2", "host": "Y", "guest": "Si", "share": 0.2, "nitrogen": 0}, "what": "one periodic stack of amorphous Y₀.₈Si₀.₂O₁.₆ and monolayer WS₂, with two interfaces", "formula": "W12Y36H8O76S24Si9", "method": "A stack is periodic, with one perfect trigonal prismatic sheet of 12 formula units between the two faces of a film of the insulator. The film was melted and quenched alone by the learned potential PET-MAD, with every mass set to 25 u, and four hydrogens on each face, which extra anions balance (two H₂O in an oxide). Restraints kept it within 21 Å, the anions apart, and each hydrogen on an anion near its face. That potential, with D3's dispersion, laid the sheet on the film and set the stack's height. Then r²SCAN+rVV10 relaxed its atoms for up to about eight steps at Γ, and r²SCAN at one other k-point lined up the sheet and the film's middle by the potentials at their atoms. The insulator's edges are medians over 6 cells of the glass alone, which PET-MAD quenched and r²SCAN relaxed. They are from PBE0 with 1/ε∞ of exact exchange, in one snapshot of PET-MAD's zero-point and 300 K vibrations. The sheet is cut from the 2H crystal, as r²SCAN+rVV10 relaxes that. Its edges are the free sheet's in HSE06, each moved as spin–orbit coupling moves r²SCAN's. The code is our DFT code, but for the crystal, the spin–orbit shifts and the glass's ε∞, which are VASP's.", "check_against_measurements": {"summary": "This method failed its check, against 20 barriers for holes by photoemission on MoS₂ and WS₂ of one or more layers. A change of insulator was 1.31 eV off (root mean square), where 0.5 was allowed and predicting no change gives 1.28. The values were 1.0 eV off, and the worst, one each of TiO₂ and ZnO, 2.5 eV. Three changes of channel on silica were 0.95 eV off, against 0.57. Six conduction edges by internal photoemission were from 0.4 eV too low to 1.4 eV too high. These figures are from before hydrogen was tethered to the anions in the melt. The channel's gap, which the barrier for electrons subtracts, is unchecked, as are the density, the permittivity and the bonds.", "properties": {}}, "caveats": ["The barriers rest on the dipoles of the film's faces, which the potential and the assumed amount of hydrogen set, and the standard errors leave that out. The potential feels no long-range field, and nothing keeps a film unpolarised. So a stack's barriers are for the film's middle, between faces whose own can differ by 2 eV. An insulator that is grown on a sheet may meet it quite differently, and its screening of the sheet's gap isn't included.", "A stack has a gap if r²SCAN gives it over 0.3 eV at its one k-point. The others are averaged in, and the mean is unsound if they are the majority.", "By our own rule, a cell is partly crystallised if its cations' strongest Bragg peak is over half a perfect crystal's. Glassy ones have 0.15 to 0.4 of it, and some lie between.", "The hybrid's gaps of these glasses can miss those of real films by about 2 eV either way. Silica's is 9.9 eV against a measured 8.9 (Afanas'ev and Stesmans, 2000).", "The quick quench leaves defects in some films, such as molecules of water, or silicon with under four anions."], "against_photoemission": "This very pair wasn't compared. In the check's Y₂O₃ on monolayer WS₂, the barrier for holes is 1.40 eV below one group's measured value. This design may miss by another amount.", "this_stack": {"electron_barrier_ev": 3.345, "hole_barrier_ev": 0.836, "r2scan_gap_at_one_k_point_ev": 1.67}, "mean_of_all_stacks": {"electron_barrier_ev": 3.107, "hole_barrier_ev": 1.074, "percent_with_a_gap": 100.0}, "partly_crystallised": false, "strongest_bragg_peak_of_the_cations": 0.171, "closest_pair_across_without_hydrogen": {"atoms": "S–O", "angstrom": 2.8}, "hydrogens_on_no_anion": 0, "quench_ps": 14.1, "structure_from_learned_potential": {"lattice_angstrom": [[10.97, 0.0, 0.0], [-5.485, 9.5, 0.0], [0.0, 0.0, 24.584]], "sites_fractional": [["W", 0.1578, 0.6622, 0.0689], ["S", 0.8239, 0.3299, 0.0051], ["S", 0.827, 0.3308, 0.1323], ["W", 0.3241, 0.9962, 0.0701], ["S", 0.9904, 0.6637, 0.0061], ["S", 0.99, 0.6632, 0.1315], ["W", 0.1565, 0.1611, 0.0698], ["S", 0.8237, 0.8296, 0.006], ["S", 0.8244, 0.8305, 0.1334], ["W", 0.3254, 0.4977, 0.0689], ["S", 0.9911, 0.1611, 0.0052], ["S", 0.9913, 0.1645, 0.133], ["W", 0.4913, 0.8307, 0.0699], ["S", 0.159, 0.4962, 0.0052], ["S", 0.1577, 0.4938, 0.131], ["W", 0.4928, 0.3299, 0.0706], ["S", 0.1581, 0.9962, 0.006], ["S", 0.1578, 0.9963, 0.1336], ["W", 0.6582, 0.6644, 0.07], ["S", 0.3252, 0.3292, 0.0076], ["S", 0.3245, 0.3307, 0.1329], ["W", 0.8247, 0.9964, 0.0697], ["S", 0.4924, 0.6654, 0.006], ["S", 0.49, 0.6635, 0.133], ["W", 0.6585, 0.1638, 0.0695], ["S", 0.3239, 0.8292, 0.0066], ["S", 0.3233, 0.8285, 0.133], ["W", 0.8236, 0.4953, 0.0693], ["S", 0.4907, 0.163, 0.0064], ["S", 0.492, 0.163, 0.1337], ["W", 0.9909, 0.8315, 0.0695], ["S", 0.6575, 0.4977, 0.0068], ["S", 0.6588, 0.4976, 0.134], ["W", 0.991, 0.3287, 0.0681], ["S", 0.658, 0.9967, 0.006], ["S", 0.6581, 0.9975, 0.1339], ["Y", 0.1926, 0.4057, 0.62], ["Y", 0.2714, 0.399, 0.7823], ["Si", 0.8576, 0.1961, 0.7617], ["O", 0.9338, 0.6537, 0.4335], ["Y", 0.9946, 0.4934, 0.8218], ["Si", 0.8849, 0.4878, 0.4282], ["O", 0.4028, 0.575, 0.4777], ["O", 0.4746, 0.3833, 0.3145], ["O", 0.9131, 0.7067, 0.6705], ["O", 0.7757, 0.4206, 0.3747], ["O", 0.537, 0.1578, 0.5022], ["O", 0.4861, 0.5581, 0.7527], ["O", 0.7667, 0.3272, 0.2652], ["O", 0.874, 0.5925, 0.8281], ["O", 0.6289, 0.3139, 0.6416], ["O", 0.5812, 0.8162, 0.5573], ["Y", 0.6465, 0.174, 0.4178], ["O", 0.0146, 0.5713, 0.7374], ["O", 0.1646, 0.3328, 0.535], ["Y", 0.7204, 0.2857, 0.5643], ["Y", 0.0569, 0.1022, 0.6945], ["Y", 0.5889, 0.1137, 0.6986], ["O", 0.5783, 0.3449, 0.8872], ["Y", 0.3633, 0.8812, 0.3526], ["Y", 0.9525, 0.3978, 0.3238], ["O", 0.5088, 0.1123, 0.3396], ["O", 0.8286, 0.8975, 0.6681], ["O", 0.1401, 0.618, 0.2261], ["Y", 0.6172, 0.7791, 0.7298], ["O", 0.1257, 0.6061, 0.8951], ["O", 0.3743, 0.1067, 0.6958], ["O", 0.1985, 0.8262, 0.7823], ["O", 0.6385, 0.6409, 0.6562], ["O", 0.2985, 0.381, 0.3915], ["Si", 0.4707, 0.2584, 0.4893], ["O", 0.3766, 0.0217, 0.5904], ["Si", 0.8768, 0.1109, 0.4814], ["O", 0.8033, 0.1846, 0.3499], ["Y", 0.3097, 0.0541, 0.7909], ["Y", 0.0893, 0.6954, 0.5878], ["O", 0.5505, 0.4135, 0.5141], ["Si", 0.1346, 0.6843, 0.2842], ["Y", 0.1319, 0.1222, 0.5517], ["Y", 0.4883, 0.4008, 0.6852], ["O", 0.4975, 0.2844, 0.4232], ["Y", 0.3458, 0.6828, 0.8692], ["O", 0.004, 0.2038, 0.4397], ["O", 0.6442, 0.0669, 0.6175], ["O", 0.0795, 0.9944, 0.7662], ["O", 0.7922, 0.3775, 0.4747], ["O", 0.2302, 0.6186, 0.6358], ["Y", 0.4267, 0.8444, 0.6051], ["O", 0.728, 0.9201, 0.3122], ["O", 0.2778, 0.761, 0.5343], ["Y", 0.9106, 0.0607, 0.3659], ["O", 0.2244, 0.6354, 0.3235], ["O", 0.6667, 0.6695, 0.8839], ["O", 0.0056, 0.1717, 0.6195], ["Y", 0.3009, 0.945, 0.4923], ["O", 0.1601, 0.2871, 0.8599], ["O", 0.7425, 0.0197, 0.4411], ["Y", 0.6366, 0.0426, 0.8413], ["O", 0.9698, 0.6081, 0.3047], ["O", 0.7344, 0.0313, 0.7575], ["O", 0.2324, 0.5757, 0.7968], ["O", 0.4014, 0.4412, 0.6094], ["Y", 0.0271, 0.0748, 0.8406], ["O", 0.8089, 0.7468, 0.5771], ["Y", 0.6383, 0.5021, 0.8159], ["O", 0.0121, 0.2118, 0.7635], ["O", 0.4616, 0.9278, 0.4324], ["O", 0.4682, 0.892, 0.2712], ["O", 0.6812, 0.4629, 0.7357], ["O", 0.564, 0.8071, 0.826], ["O", 0.8267, 0.2695, 0.7109], ["O", 0.3032, 0.1614, 0.4965], ["Y", 0.8352, 0.4652, 0.6807], ["O", 0.5346, 0.6887, 0.3713], ["Y", 0.7004, 0.4697, 0.2981], ["O", 0.8383, 0.2565, 0.8204], ["O", 0.8048, 0.9624, 0.8715], ["O", 0.1674, 0.0533, 0.6304], ["Y", 0.8954, 0.7981, 0.4882], ["O", 0.2305, 0.9501, 0.399], ["Y", 0.2444, 0.7091, 0.7229], ["O", 0.2108, 0.0639, 0.8707], ["Y", 0.7912, 0.0082, 0.5943], ["O", 0.5225, 0.0883, 0.7855], ["O", 0.1116, 0.3342, 0.2918], ["O", 0.7601, 0.6924, 0.3236], ["Si", 0.7083, 0.804, 0.8471], ["O", 0.0949, 0.8726, 0.5319], ["O", 0.9296, 0.9068, 0.4104], ["O", 0.4037, 0.519, 0.8842], ["Si", 0.8049, 0.7471, 0.6429], ["O", 0.0989, 0.0541, 0.3224], ["Y", 0.5481, 0.804, 0.4672], ["Y", 0.3344, 0.1849, 0.3611], ["O", 0.5332, 0.6651, 0.269], ["Y", 0.3477, 0.5057, 0.314], ["O", 0.8257, 0.1754, 0.5287], ["O", 0.4755, 0.8496, 0.6953], ["O", 0.1864, 0.8473, 0.2942], ["O", 0.7784, 0.782, 0.7908], ["O", 0.6725, 0.6907, 0.4748], ["Y", 0.6573, 0.1002, 0.2816], ["Y", 0.5633, 0.5978, 0.5601], ["O", 0.4005, 0.3001, 0.804], ["Y", 0.5278, 0.5126, 0.4262], ["O", 0.9151, 0.0066, 0.5168], ["Y", 0.1814, 0.424, 0.4581], ["O", 0.9122, 0.4815, 0.594], ["O", 0.2423, 0.3198, 0.698], ["Si", 0.285, 0.0106, 0.6435], ["O", 0.2113, 0.8432, 0.6583], ["Y", 0.3439, 0.2819, 0.8915], ["Si", 0.6459, 0.7484, 0.3172], ["Y", 0.0127, 0.8119, 0.3592], ["O", 0.0225, 0.4731, 0.4118], ["Y", 0.9749, 0.7539, 0.7645], ["O", 0.4389, 0.9161, 0.8905], ["H", 0.4798, 0.8135, 0.2597], ["H", 0.1026, 0.0559, 0.2832], ["H", 0.0824, 0.6256, 0.1979], ["H", 0.0936, 0.2972, 0.2554], ["H", 0.382, 0.9493, 0.9077], ["H", 0.5093, 0.5801, 0.8899], ["H", 0.6426, 0.3808, 0.9174], ["H", 0.085, 0.6463, 0.9186]]}, "structure_after_r2scan": {"lattice_angstrom": [[10.97, 0.0, 0.0], [-5.485, 9.5, 0.0], [0.0, 0.0, 24.584]], "sites_fractional": [["W", 0.1452, 0.6427, 0.0705], ["S", 0.8112, 0.3103, 0.0058], ["S", 0.8135, 0.3102, 0.1337], ["W", 0.3114, 0.9768, 0.0712], ["S", 0.9779, 0.6444, 0.0072], ["S", 0.9764, 0.6433, 0.1332], ["W", 0.1444, 0.1425, 0.0711], ["S", 0.8113, 0.8105, 0.0069], ["S", 0.8121, 0.8116, 0.1354], ["W", 0.3128, 0.4786, 0.0704], ["S", 0.9785, 0.1417, 0.0062], ["S", 0.9785, 0.1447, 0.1345], ["W", 0.4784, 0.811, 0.0713], ["S", 0.1466, 0.4773, 0.0059], ["S", 0.1447, 0.4738, 0.1331], ["W", 0.4796, 0.3104, 0.0717], ["S", 0.1449, 0.9765, 0.007], ["S", 0.145, 0.9771, 0.1353], ["W", 0.6456, 0.6453, 0.0716], ["S", 0.3125, 0.3102, 0.0083], ["S", 0.3117, 0.311, 0.1347], ["W", 0.8119, 0.977, 0.0709], ["S", 0.4803, 0.6463, 0.0072], ["S", 0.4777, 0.6442, 0.1352], ["W", 0.6454, 0.1441, 0.0705], ["S", 0.3112, 0.8098, 0.0074], ["S", 0.311, 0.8098, 0.1348], ["W", 0.8108, 0.476, 0.0705], ["S", 0.4777, 0.1437, 0.0071], ["S", 0.4792, 0.1431, 0.1352], ["W", 0.978, 0.8118, 0.0709], ["S", 0.6446, 0.4787, 0.008], ["S", 0.6461, 0.4776, 0.1355], ["W", 0.9788, 0.3097, 0.0693], ["S", 0.6453, 0.9768, 0.007], ["S", 0.6459, 0.9784, 0.135], ["Y", 0.1954, 0.4113, 0.6194], ["Y", 0.2722, 0.4025, 0.7804], ["Si", 0.8596, 0.1989, 0.761], ["O", 0.9387, 0.6591, 0.4327], ["Y", 0.9953, 0.495, 0.821], ["Si", 0.8902, 0.4932, 0.4282], ["O", 0.4067, 0.5796, 0.4769], ["O", 0.4784, 0.3878, 0.3137], ["O", 0.9161, 0.7127, 0.6716], ["O", 0.7814, 0.4239, 0.3748], ["O", 0.5406, 0.1629, 0.5017], ["O", 0.4898, 0.5631, 0.7533], ["O", 0.7754, 0.3336, 0.2647], ["O", 0.8769, 0.5963, 0.8287], ["O", 0.6306, 0.3189, 0.6412], ["O", 0.5857, 0.8214, 0.5574], ["Y", 0.6527, 0.1802, 0.4183], ["O", 0.0161, 0.5778, 0.7375], ["O", 0.1675, 0.3385, 0.5346], ["Y", 0.7233, 0.2908, 0.5643], ["Y", 0.0606, 0.1057, 0.6933], ["Y", 0.5917, 0.1198, 0.6978], ["O", 0.5788, 0.3543, 0.8881], ["Y", 0.3702, 0.8916, 0.3517], ["Y", 0.9602, 0.4038, 0.3238], ["O", 0.5189, 0.1209, 0.3399], ["O", 0.8312, 0.9028, 0.6681], ["O", 0.1382, 0.614, 0.2274], ["Y", 0.6206, 0.7844, 0.7294], ["O", 0.1276, 0.6124, 0.8952], ["O", 0.3768, 0.1118, 0.6956], ["O", 0.204, 0.8297, 0.7842], ["O", 0.6424, 0.6451, 0.6563], ["O", 0.303, 0.3842, 0.3909], ["Si", 0.4756, 0.2643, 0.4887], ["O", 0.381, 0.0258, 0.5905], ["Si", 0.8796, 0.1138, 0.4811], ["O", 0.8115, 0.1915, 0.3503], ["Y", 0.312, 0.0594, 0.7902], ["Y", 0.0935, 0.7015, 0.5876], ["O", 0.5544, 0.4182, 0.5146], ["Si", 0.1408, 0.6897, 0.2849], ["Y", 0.1365, 0.128, 0.5508], ["Y", 0.4904, 0.4041, 0.6843], ["O", 0.5055, 0.293, 0.4227], ["Y", 0.3462, 0.6915, 0.8652], ["O", 0.0086, 0.2073, 0.44], ["O", 0.6481, 0.0726, 0.6174], ["O", 0.084, 0.9989, 0.7654], ["O", 0.7974, 0.3847, 0.4751], ["O", 0.2316, 0.6244, 0.6349], ["Y", 0.4309, 0.849, 0.6048], ["O", 0.7341, 0.9249, 0.3114], ["O", 0.2833, 0.767, 0.5334], ["Y", 0.9143, 0.0641, 0.3664], ["O", 0.234, 0.6453, 0.3239], ["O", 0.6666, 0.6744, 0.8847], ["O", 0.0096, 0.1771, 0.6188], ["Y", 0.3052, 0.9504, 0.4912], ["O", 0.1598, 0.2904, 0.8581], ["O", 0.7469, 0.022, 0.4403], ["Y", 0.6387, 0.0468, 0.8404], ["O", 0.9763, 0.614, 0.3059], ["O", 0.7357, 0.0346, 0.7566], ["O", 0.2318, 0.5777, 0.7948], ["O", 0.4042, 0.4485, 0.6089], ["Y", 0.027, 0.0776, 0.8389], ["O", 0.8146, 0.7517, 0.5773], ["Y", 0.64, 0.5086, 0.8149], ["O", 0.0138, 0.2142, 0.7621], ["O", 0.467, 0.9351, 0.4317], ["O", 0.477, 0.901, 0.2696], ["O", 0.682, 0.4648, 0.7358], ["O", 0.5665, 0.812, 0.8253], ["O", 0.8295, 0.2759, 0.7112], ["O", 0.3073, 0.1678, 0.4945], ["Y", 0.8372, 0.4713, 0.6805], ["O", 0.5412, 0.693, 0.3704], ["Y", 0.7043, 0.4715, 0.2999], ["O", 0.8403, 0.2579, 0.8202], ["O", 0.8064, 0.967, 0.8721], ["O", 0.1719, 0.0594, 0.6292], ["Y", 0.8998, 0.8024, 0.4881], ["O", 0.2366, 0.9583, 0.3979], ["Y", 0.2468, 0.7138, 0.722], ["O", 0.213, 0.0691, 0.8708], ["Y", 0.7949, 0.0136, 0.594], ["O", 0.5243, 0.0927, 0.7855], ["O", 0.12, 0.3441, 0.2895], ["O", 0.7647, 0.6956, 0.3222], ["Si", 0.71, 0.8086, 0.8476], ["O", 0.1001, 0.8791, 0.5315], ["O", 0.935, 0.9108, 0.4105], ["O", 0.3994, 0.527, 0.8862], ["Si", 0.8086, 0.7525, 0.6431], ["O", 0.102, 0.0598, 0.3226], ["Y", 0.55, 0.8084, 0.4672], ["Y", 0.3359, 0.1936, 0.3625], ["O", 0.5377, 0.6716, 0.2679], ["Y", 0.3546, 0.5106, 0.3136], ["O", 0.8257, 0.1778, 0.5276], ["O", 0.4778, 0.8535, 0.6951], ["O", 0.1923, 0.8532, 0.2924], ["O", 0.782, 0.7874, 0.7916], ["O", 0.6766, 0.6965, 0.4749], ["Y", 0.6657, 0.1069, 0.2831], ["Y", 0.5687, 0.6036, 0.5602], ["O", 0.4022, 0.3055, 0.8036], ["Y", 0.534, 0.52, 0.4265], ["O", 0.9185, 0.0105, 0.5169], ["Y", 0.1853, 0.4284, 0.4578], ["O", 0.9149, 0.488, 0.5941], ["O", 0.2457, 0.3235, 0.6969], ["Si", 0.2883, 0.0156, 0.6431], ["O", 0.2122, 0.8485, 0.6588], ["Y", 0.3442, 0.2889, 0.8894], ["Si", 0.6514, 0.7529, 0.3163], ["Y", 0.0182, 0.8183, 0.3583], ["O", 0.0273, 0.4774, 0.4118], ["Y", 0.979, 0.7581, 0.7651], ["O", 0.443, 0.9221, 0.8926], ["H", 0.4875, 0.8207, 0.2598], ["H", 0.1084, 0.0689, 0.2836], ["H", 0.0661, 0.6067, 0.2027], ["H", 0.1034, 0.3144, 0.252], ["H", 0.3796, 0.9551, 0.9029], ["H", 0.5045, 0.5859, 0.8916], ["H", 0.6498, 0.4018, 0.9154], ["H", 0.088, 0.6662, 0.91]]}, "definitions": "The barrier for holes is the channel's valence edge less the insulator's, and that for electrons is the insulator's conduction edge less the channel's. By our own rule, the glass's valence edge passes over one filled level for every 20 anions, which in oxides usually puts it 0.2 to 0.7 eV under the highest, and with nitrogen can put it further. Its conduction edge passes over up to as many empty levels that are spread over fewer than ten atoms.", "run_times": ["r²SCAN and HSE06 on the channel in our DFT code, 2 runs (3 to 12 atoms): 22 to 28 s each on 16 vCPUs (AMD EPYC, Intel Xeon).", "melt, quench and vibrations of the glass with PET-MAD, 6 runs (104 atoms): 2,905 to 3,006 s each on 4 vCPUs (AMD EPYC).", "r²SCAN relaxation of the glass in our DFT code, 6 runs (104 atoms): 149 to 583 s each on 16 vCPUs (AMD EPYC, Intel Xeon).", "levels of the glass in our DFT code, once with HSE06 and twice with dielectric-dependent PBE0, 6 runs (104 atoms): 224 to 432 s each on 16 vCPUs (AMD EPYC, Intel Xeon).", "melt and quench of the film with PET-MAD, 16 runs (129 atoms): 1,151 to 1,477 s each on 4 vCPUs (AMD EPYC, Intel Xeon).", "relaxation of the sheet on the film with PET-MAD and D3, 16 runs (165 atoms): 363 to 841 s each on 4 vCPUs (AMD EPYC).", "r²SCAN+rVV10 relaxation of the stack in our DFT code, 16 runs (165 atoms): 59 to 158 s each on 16 vCPUs (AMD EPYC, Intel Xeon)."]}